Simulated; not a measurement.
{"formula": "C2H8ClN5O", "space_group": "P-1", "property": "electric field gradients and quadrupole couplings", "method": {"name": "r²SCAN+rVV10", "program": "dft", "known_error": "In our tests on 74 crystals, 83 quadrupole couplings of various elements lay typically 10% from the measured ones, and within 25% four times in five, though small ones can be far off."}, "notes": ["The gradients are for atoms at rest. Vzz is the tensor's principal value of largest size. A coupling is the size of eQVzz/h, for the isotope's tabulated quadrupole moment Q (Stone, IAEA, INDC(NDS)-0833, 2021). A site's number counts its element's sites in the structure's order.", "Our tests had no ²H, and no ¹⁴N in a molecule. Where water or a CH₃, NH₃ or NH₄ group turns, a measured coupling is an average, and can be far smaller.", "The remaining notes are on the crystal's structure and ground state.", "In a crystal of molecules, the gap in r²SCAN+rVV10 was typically 35 to 45% narrower than by G₀W₀ in our tests."], "caution": "Some of these results are doubtful; see the notes after them.", "structure": {"cell": {"a": 6.109, "b": 6.054, "c": 8.733, "alpha": 82.52, "beta": 78.98, "gamma": 82.27}, "sites": [["C", "2i", 0.1267, 0.2143, 0.2111], ["C", "2i", 0.4224, 0.2471, 0.0249], ["H", "2i", 0.0257, 0.1964, 0.3272], ["H", "2i", 0.0432, 0.269, 0.6407], ["H", "2i", 0.2205, 0.2691, 0.8451], ["H", "2i", 0.247, 0.4034, 0.5989], ["H", "2i", 0.2433, 0.7545, 0.982], ["H", "2i", 0.332, 0.7264, 0.167], ["H", "2i", 0.4575, 0.3286, 0.3579], ["H", "2i", 0.5177, 0.0529, 0.3451], ["O", "2i", 0.1937, 0.2712, 0.6641], ["N", "2i", 0.0519, 0.2356, 0.0799], ["N", "2i", 0.2374, 0.2561, 0.9637], ["N", "2i", 0.3554, 0.2201, 0.1831], ["N", "2i", 0.3685, 0.74, 0.047], ["N", "2i", 0.5092, 0.208, 0.2834], ["Cl", "2i", 0.2751, 0.7056, 0.419]], "relaxed_in": "r²SCAN+rVV10", "starting_structure": "a measured one from the Crystallography Open Database"}, "values": {"sites": {"C1": {"Vzz_1e21_V_per_m2": -2.76, "asymmetry": 0.03}, "C2": {"Vzz_1e21_V_per_m2": 1.21, "asymmetry": 0.71}, "H1": {"Vzz_1e21_V_per_m2": 2.73, "asymmetry": 0.09, "isotope": "2H", "quadrupole_coupling_size_MHz": 0.188, "highest_NQR_line_MHz": 0.145}, "H2": {"Vzz_1e21_V_per_m2": 3.47, "asymmetry": 0.13, "isotope": "2H", "quadrupole_coupling_size_MHz": 0.24, "highest_NQR_line_MHz": 0.188}, "H3": {"Vzz_1e21_V_per_m2": 2.01, "asymmetry": 0.29, "isotope": "2H", "quadrupole_coupling_size_MHz": 0.139, "highest_NQR_line_MHz": 0.114}, "H4": {"Vzz_1e21_V_per_m2": 3.78, "asymmetry": 0.1, "isotope": "2H", "quadrupole_coupling_size_MHz": 0.261, "highest_NQR_line_MHz": 0.202}, "H5": {"Vzz_1e21_V_per_m2": 2.95, "asymmetry": 0.18, "isotope": "2H", "quadrupole_coupling_size_MHz": 0.204, "highest_NQR_line_MHz": 0.162}, "H6": {"Vzz_1e21_V_per_m2": 3.01, "asymmetry": 0.2, "isotope": "2H", "quadrupole_coupling_size_MHz": 0.208, "highest_NQR_line_MHz": 0.167}, "H7": {"Vzz_1e21_V_per_m2": 3.32, "asymmetry": 0.18, "isotope": "2H", "quadrupole_coupling_size_MHz": 0.23, "highest_NQR_line_MHz": 0.182}, "H8": {"Vzz_1e21_V_per_m2": 3.33, "asymmetry": 0.2, "isotope": "2H", "quadrupole_coupling_size_MHz": 0.23, "highest_NQR_line_MHz": 0.184}, "O": {"Vzz_1e21_V_per_m2": -13.4, "asymmetry": 0.8, "isotope": "17O", "quadrupole_coupling_size_MHz": 8.27, "highest_NQR_line_MHz": 2.26}, "N1": {"Vzz_1e21_V_per_m2": -8.32, "asymmetry": 0.96, "isotope": "14N", "quadrupole_coupling_size_MHz": 4.11, "highest_NQR_line_MHz": 4.07}, "N2": {"Vzz_1e21_V_per_m2": -7.49, "asymmetry": 0.95, "isotope": "14N", "quadrupole_coupling_size_MHz": 3.7, "highest_NQR_line_MHz": 3.66}, "N3": {"Vzz_1e21_V_per_m2": -8.75, "asymmetry": 0.36, "isotope": "14N", "quadrupole_coupling_size_MHz": 4.32, "highest_NQR_line_MHz": 3.63}, "N4": {"Vzz_1e21_V_per_m2": -7.99, "asymmetry": 0.5, "isotope": "14N", "quadrupole_coupling_size_MHz": 3.95, "highest_NQR_line_MHz": 3.46}, "N5": {"Vzz_1e21_V_per_m2": -12.6, "asymmetry": 0.9, "isotope": "14N", "quadrupole_coupling_size_MHz": 6.23, "highest_NQR_line_MHz": 6.08}, "Cl": {"Vzz_1e21_V_per_m2": 1.61, "asymmetry": 0.17, "Vzz_axis": "at 58° to the line to its nearest atom, an H", "isotope": "35Cl", "quadrupole_coupling_size_MHz": 3.18, "highest_NQR_line_MHz": 1.6}}}, "ground_state": {"method": "r²SCAN+rVV10", "program": "dft", "energy_above_hull_meV_per_atom": 189, "magnetic_order": "none"}, "notes_on_the_results": {"notes": ["By Löwdin's projections, Cl's p orbital along the axis of Vzz holds 1.86 electrons, and the two across it 1.90 each on average. These counts move charge from anions to cations, so they compare only between sites with like neighbours, and to about 0.03 electron. In our tests an imbalance of under 0.2 electron followed the gradient poorly.", "Where the asymmetry is near 1, Vzz's sign and axis say little.", "The remaining notes are on the crystal's structure and ground state.", "Its volume ends 5% smaller than in the measured structure from which it began. The calculation leaves out thermal and zero-point expansion."]}, "run_times": {"this_property": ["r²SCAN+rVV10 single point with electric field gradients (34 atoms, 144 k-points): 13 s on 16 vCPUs (AMD EPYC).", "r²SCAN+rVV10 single point (34 atoms, 144 k-points): 22 s on 16 vCPUs (AMD EPYC).", "Together these used 9.3 vCPU-minutes."]}}